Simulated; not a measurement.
{"formula": "MgFe4As12", "space_group": "Im-3", "property": "electric field gradients and quadrupole couplings", "method": {"name": "r²SCAN", "program": "dft", "known_error": "In our tests on 74 crystals, none a known magnet or with a U, 83 quadrupole couplings lay typically 10% from the measured ones, but small ones can be far off, and in four salts with nearly degenerate d orbitals Fe's Mössbauer splittings were mostly 1.6 to 3 times too large."}, "notes": ["The gradients are for atoms at rest. Vzz is the tensor's principal value of largest size. A coupling is the size of eQVzz/h, for the isotope's tabulated quadrupole moment Q (Stone, IAEA, INDC(NDS)-0833, 2021).", "The gradients are those of the magnetic state, whose order, uneven filling of the orbitals or slight distortion can give a site a gradient or an asymmetry that the structure's symmetry forbids. Where it makes a site's atoms differ, the largest is given. An NQR line leaves out the hyperfine field of that order, which would split it.", "The remaining notes are on the crystal's structure and ground state.", "r²SCAN puts the magnetic metals Cr, Fe and Co too low in energy beside many of their compounds, so one that has been made can seem unstable, most of all where that element is among its competing phases.", "r²SCAN can give a metal moments that are too large, or that the real one lacks, and can choose the wrong order."], "caution": "Some of these results are doubtful; see the notes after them.", "values": {"sites": {"Mg": {"Vzz_1e21_V_per_m2": 0.0}, "Fe": {"Vzz_1e21_V_per_m2": 6.71, "asymmetry": 0.0}, "As": {"Vzz_1e21_V_per_m2": -15.5, "asymmetry": 0.49, "Vzz_axis": "along ⟨100⟩", "isotope": "75As", "quadrupole_coupling_size_MHz": 117, "highest_NQR_line_MHz": 60.8}}}, "structure": {"cell": {"a": 8.32}, "sites": [["Mg", "2a", 0, 0, 0], ["Fe", "8c", 0.25, 0.25, 0.25], ["As", "24g", 0, 0.1509, 0.342]], "relaxed_in": "r²SCAN", "starting_structure": "a calculated one from the Alexandria database"}, "ground_state": {"method": "r²SCAN", "program": "dft", "energy_above_hull_meV_per_atom": 73, "magnetic_order": "antiferromagnetic"}, "notes_on_the_results": {"notes": ["By Löwdin's projections, As's p orbital along the axis of Vzz holds 1.28 electrons, and the two across it 1.09 each on average. These counts move charge from anions to cations, so they compare only between sites with like neighbours, and to about 0.03 electron. In our tests an imbalance of under 0.2 electron followed the gradient poorly.", "At Fe, a coarser mesh of k-points may change the gradient by up to a quarter, or by 0.04 × 10²¹ V/m² where it is small."]}, "run_times": {"this_property": ["r²SCAN single point with electric field gradients, 2 runs (34 atoms, spin-polarised): 18 s (5×5×5 k-mesh) and 74 s (250 k-points) on 16 vCPUs.", "r²SCAN single point (34 atoms, 250 k-points, spin-polarised): 42 s on 16 vCPUs (AMD EPYC).", "Together these used 36 vCPU-minutes."]}}